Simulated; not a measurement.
{"formula": "LiTlS", "space_group": "P4/nmm", "property": "self-trapping of a carrier as a small polaron", "of": {"carrier": "hole"}, "method": {"name": "r²SCAN+rVV10 supercell at one k-point, searched from several distortions in PBEsol, with the carrier's self-interaction avoided by taking its energy from an orbital of the distorted, neutral cell and its forces from a run with a twentieth of it, and corrected for the cell's size", "program": "VASP 6.6.1, with our DFT code for the permittivities, and pydefect 0.10.1 for the correction", "known_error": "In 34 cases in oxides and halides, of which only three were free holes, it agreed with measurement on whether a carrier traps itself."}, "notes": ["A starting distortion around a single atom was calculated for S and Tl, and for no other element.", "The values leave out spin–orbit coupling.", "The remaining notes are on the crystal's structure and ground state.", "The gap in r²SCAN+rVV10 is typically 20 to 30% too narrow, by our tests.", "With spin–orbit coupling a gap in r²SCAN+rVV10 is usually too narrow, so it needn't be nearer the real one than the gap without."], "values": {"trapping_energy_eV": 0.0}, "structure": {"origin_choice": 2, "cell": {"a": 3.919, "c": 8.35}, "sites": [["Li", "2a", 0.75, 0.25, 0], ["Tl", "2c", 0.25, 0.25, 0.3427], ["S", "2c", 0.25, 0.25, 0.8288]], "relaxed_in": "r²SCAN+rVV10", "starting_structure": "a calculated one, made by putting other elements into a structure from the Materials Project or the Crystallography Open Database and relaxing it with the learned potential PET-OMat"}, "ground_state": {"method": "r²SCAN+rVV10", "program": "our DFT code", "energy_above_hull_meV_per_atom": 34, "magnetic_order": "none"}, "notes_on_the_results": {"notes": ["The supercell has 48 atoms, and its images lie 11.1 Å apart. In that cell, at one mean-value k-point, away from Γ, VASP relaxed four starting distortions with PBEsol, and then with r²SCAN+rVV10 the lowest that stayed localised and the likeliest that didn't. In r²SCAN+rVV10, at that k-point, the undistorted cell's highest filled orbital is 73% on S and 24% on Tl, counting only what lies within spheres about the atoms.", "No self-trapped hole was found. Held on a pair of S that were 3.97 Å apart, it costs 0.33 eV more than a free hole at the valence-band top, and is on the verge of spreading out. So the trapping energy is given as 0. A large polaron, wider than the cell, isn't ruled out."]}, "run_times": {"this_property": ["Our DFT code, r²SCAN single point, 2 runs (6 atoms): 5 s (64 k-points) and 7 s (294 k-points) on 4 vCPUs (Intel Xeon).", "Our DFT code, r²SCAN single point with band energies, 3 runs (6 atoms, 64 k-points): from 5 s (bands at 20 k-points) to 8 s (bands at 64 k-points) on 4 vCPUs (Intel Xeon), summing to 19 s.", "Our DFT code, r²SCAN DFPT Γ-point phonons, permittivity and Born charges with their ground state (6 atoms, 128 k-points, further k-points of its own for the field's response): 31 s on 16 vCPUs (Intel Xeon).", "Our DFT code, r²SCAN DFPT Γ-point phonons with their ground state (6 atoms, 432 k-points): 33 s on 16 vCPUs (Intel Xeon).", "pydefect, finite-size charge corrections, 4 runs: 3 to 5 s each on 4 vCPUs (AMD EPYC), summing to 16 s."]}}